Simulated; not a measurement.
{"formula": "C16H20S2", "space_group": "C222_1", "property": "spin–orbit splittings at the band edges", "method": {"name": "r²SCAN with spin–orbit coupling", "program": "dft", "known_error": "In our tests on 11 semiconductors with no atom heavier than tellurium, r²SCAN's split-off energies were typically 5% under the measured ones (in Carrier and Wei, arXiv:cond-mat/0403409), while its gaps are usually too narrow, and its spin splittings have had only one test against measurement (Sakano et al., arXiv:1205.3005)."}, "notes": ["The bands, and so the gap, were made self-consistent with spin–orbit coupling, with no atom moved."], "caution": "The crystal's structure or ground state is in some doubt; see the notes after the results.", "values": {"r²SCAN_gap_without_the_coupling_eV": 1.91, "r²SCAN_gap_with_the_coupling_eV": 1.91, "valence_top_at": "Γ", "conduction_bottom_at": "Γ", "valence_spin_splitting_meV": 0, "valence_spin_splitting_coefficient_α_eV_Å": "under 0.05", "conduction_spin_splitting_meV": 0, "conduction_spin_splitting_coefficient_α_eV_Å": "under 0.05"}, "structure": {"cell": {"a": 7.405, "b": 9.689, "c": 18.004}, "sites": [["C", "8c", 0.0397, 0.1424, 0.3763], ["C", "8c", 0.0875, 0.0019, 0.4113], ["C", "8c", 0.1037, 0.4343, 0.9237], ["C", "8c", 0.1411, 0.0965, 0.6526], ["C", "8c", 0.1342, 0.4019, 0.8433], ["C", "8c", 0.1955, 0.4634, 0.1948], ["C", "8c", 0.2091, 0.2028, 0.3381], ["C", "8c", 0.2503, 0.018, 0.461], ["H", "8c", 0.0106, 0.213, 0.0812], ["H", "8c", 0.0278, 0.0401, 0.9416], ["H", "8c", 0.0125, 0.3617, 0.8168], ["H", "8c", 0.025, 0.1097, 0.6894], ["H", "8c", 0.0699, 0.1265, 0.1637], ["H", "8c", 0.0834, 0.3903, 0.1951], ["H", "8c", 0.1742, 0.1978, 0.6296], ["H", "8c", 0.1832, 0.2247, 0.2795], ["H", "8c", 0.2292, 0.4855, 0.2528], ["H", "8c", 0.2485, 0.2999, 0.3644], ["S", "8c", 0.1077, 0.4125, 0.5329]], "relaxed_in": "r²SCAN+rVV10", "starting_structure": "a measured one from the Crystallography Open Database"}, "ground_state": {"method": "r²SCAN+rVV10", "program": "dft", "energy_above_hull_meV_per_atom": 116, "magnetic_order": "none"}, "notes_on_the_results": {"notes": ["Without the coupling, neither edge is a threefold level that lies clear of the other bands, so no split-off energy is given.", "Spins at the valence edge: the band's two branches lie within 1 meV of each other. Near Γ they have no splitting that is linear in k, or one with a coefficient under 0.05 eV Å.", "Spins at the conduction edge: the band's two branches lie within 1 meV of each other. Near Γ they have no splitting that is linear in k, or one with a coefficient under 0.05 eV Å.", "The remaining notes are on the crystal's structure and ground state.", "In our tests on crystals of molecules, so narrow a gap in r²SCAN+rVV10 was typically 25 to 40% narrower than HSE06's, which may itself be too narrow."]}, "run_times": {"this_property": ["r²SCAN single point, 2 runs (76 atoms): 8 s (16 k-points) and 19 s (72 k-points) on 16 vCPUs (AMD EPYC).", "r²SCAN single point with band energies, 2 runs (76 atoms, 16 k-points): 10 s (bands at 4 k-points) and 24 s (bands at 34 k-points) on 16 vCPUs (AMD EPYC).", "r²SCAN+SOC single point with band energies (76 atoms, 16 k-points, with a search for the band edges over many further k-points): 1.9 min on 16 vCPUs (AMD EPYC).", "Together these used 46 vCPU-minutes."]}}